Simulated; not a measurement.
{"formula": "TiAg", "space_group": "P4/nmm", "property": "optical response and colour of a metal", "method": {"name": "r²SCAN", "program": "dft", "known_error": "In our tests on 21 metals, its reflectance near 633 nm missed the measured one by 4 percentage points in the median, but by 19 to 28 in copper, TiN and AuAl₂, and in an earlier test by 38 in VN."}, "notes": ["The spectrum is that of independent particles, without local fields or spin–orbit coupling. The free electrons' damping isn't calculated, but taken as 0.1 eV. The transitions between bands are smeared by 0.1 eV, and their lifetimes, which would smooth peaks and dips, are left out.", "A reflectance is a flat surface's at normal incidence, and the colour is that of its mirror reflection in daylight. They and ε are means over polarisations. The film is free-standing and has that mean ε, and the sunlight is AM1.5G. The sphere is far smaller than the wavelength, and a value for a range is a mean over photon energy. The dip is the lowest clear local minimum from 390 to 750 nm, and its place is only rough.", "r²SCAN puts the filled d bands of Ag too high, so any transitions from them begin too low, in a true metal by some tenths of an eV.", "The lowest plasmon is taken as the first energy at which ε₁ rises through zero with an ε₂ under 2, or under 5 if that zero is sharp. The strongest peak of energy loss can lie far higher. Over 8 eV ε₁ often grazes zero, so the plasmon can be many eV wide, and another zero could have counted. Its energy hasn't been tested against measurement."], "structure": {"origin_choice": 2, "cell": {"a": 2.898, "c": 8.16}, "sites": [["Ti", "2c", 0.25, 0.25, 0.1158], ["Ag", "2c", 0.25, 0.25, 0.6274]], "relaxed_in": "r²SCAN", "starting_structure": "a calculated one from the Materials Project"}, "values": {"unscreened_plasma_energy_of_free_electrons_eV": 4.37, "least_unscreened_plasma_energy_over_polarisations_eV": 3.41, "polarisation_of_plasmon_and_onset": "across c", "lowest_plasmon_eV": 10.26, "interband_onset_eV": null, "reflectance_percent": {"450 nm": 65, "550 nm": 63, "633 nm": 64, "650 nm": 64}, "permittivity_at_633_nm": {"ε1": -5.9, "ε2": 29}, "dip_in_reflectance": {"wavelength_nm": 500, "reflectance_percent": 60}, "interband_ε2": {"0.5 eV": 40, "0.75 eV": 28, "1 eV": 26, "1.25 eV": 28, "1.5 eV": 31, "2 eV": 28, "3 eV": 9.3, "5 eV": 5.8}, "plasmonic_quality_−ε1/ε2_at_633_nm": 0.21, "colour_CIELAB": {"L*": 83, "a*": 1, "b*": -1, "C*": 2}, "sunlight_absorbed_by_an_opaque_piece_percent": 39, "daylight_through_a_10_nm_film_percent": 18, "width_of_hyperbolic_range_eV": 0.0, "absorption_of_a_small_sphere_in_water_um2_per_um3": {"400 to 700 nm": 15, "700 to 1350 nm": 4.1}, "mean_interband_ε2_from_800_to_2500_nm": 29}, "ground_state": {"method": "r²SCAN", "program": "dft", "energy_above_hull_meV_per_atom": 0, "magnetic_order": "none"}, "notes_on_the_results": {"notes": ["The free electrons' plasma energy is 4.37 eV (4.8 across c and 3.4 along c). The plasmon is given for light polarised across c, where the crystal conducts best. That polarisation's ε₁ first rises through zero at 0.90 eV, but with an ε₂ of 26 that is too damped to count as a plasmon. The lowest zero that is sharp, or has little loss, is the plasmon at 10.26 eV.", "Up to 8 eV, the mean ε₂ of the transitions between bands has local peaks of 38 at 1.7 eV and 7.3 at 5.3 eV. For light polarised across c, the ε₂ of the transitions between bands is already over 1 at 0.3 eV, the lowest energy that is looked at, so no onset is given. A clear window, in which it stays under 1 just above the plasmon, is looked for only where the plasmon lies under 5 eV.", "At 633 nm, depending on the polarisation, it reflects 62% across c and 66% along c, a contrast of 4 points.", "Between 0.5 and 5 eV, a small sphere of it in water absorbs with its most prominent peak at 4.72 eV, where its cross-section for each volume is 92 μm² per μm³ and ε is −3.3 + 5.1i for the polarisation that absorbs most. The sphere's plasmon needs ε₁ near −3.5 and a small ε₂.", "From 3.46 eV to 3.81 eV, ε₁ is negative for one polarisation and positive for another, and that is the widest of several such stretches. But to count as hyperbolic it has to be larger in size than ε₂ in both, and no such range is 0.05 eV wide. Within that stretch it comes nearest at 3.64 eV, where ε is −3.4 + 11i across c and 1.6 + 9.9i along c."]}, "run_times": {"this_property": ["r²SCAN single point with independent-particle optics (4 atoms, 864 k-points, 31 empty bands): 7.4 min on 4 vCPUs (Intel Xeon)."]}}